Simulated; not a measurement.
{"formula": "Li8CoO6", "space_group": "P6_3cm", "property": "Bader charges", "method": {"name": "r²SCAN+U (U = 2.3 eV on Co), with Bader's analysis of the density", "program": "our DFT code", "known_error": "In our tests on over 100 crystals, our DFT code's and VASP's mean charges of an element differed by 0.01 e in the median, and by about 0.3 e at most, in perchlorates, where our DFT code's match a calculation with all the electrons."}, "notes": ["Sites are numbered by element in the order of the structure's list, and are given only where an element's atoms differ by 0.05 e or more.", "A Bader charge is not an oxidation state: in a salt it's usually smaller, and in an alloy it also counts how the atoms share the space.", "Our own script averages the atoms' charges, and gives any maximum of the density on a bond between two like atoms of a non-metal or metalloid to those atoms.", "The remaining notes are on the crystal's structure and ground state.", "In our tests on oxides, the gap in r²SCAN with a U missed measured ones by 0.5 eV on average, and was about as often too wide as too narrow.", "r²SCAN+U can choose the wrong magnetic order, or give one to a crystal that really has none."], "caution": "The crystal's structure or ground state is in some doubt; see the notes after the results.", "values": {"mean_charges_e": {"Li": 0.88, "Co": 1.7, "O": -1.46}, "charges_of_unlike_sites_e": {"O1": -1.38, "O2": -1.71, "O3": -1.32}, "mean_basin_volumes_Å3": {"Li": 3.0, "Co": 9.0, "O": 17.7}}, "structure": {"cell": {"a": 5.475, "c": 10.711}, "sites": [["Li", "4b", "1/3", "2/3", 0], ["Li", "6c", 0.3135, 0, 0.139], ["Li", "6c", 0.3912, 0, 0.7788], ["Co", "2a", 0, 0, 0.4106], ["O", "2a", 0, 0, 0.2395], ["O", "4b", "1/3", "2/3", 0.1902], ["O", "6c", 0.3123, 0, 0.9575]], "relaxed_in": "r²SCAN+U (U = 2.3 eV on Co)", "starting_structure": "a calculated one from the Materials Project"}, "ground_state": {"method": "r²SCAN+U", "program": "our DFT code", "energy_above_hull_meV_per_atom": 26, "magnetic_order": "ferromagnetic", "kind_of_order_is_decided_in_this_method": false}, "notes_on_the_results": {"notes": ["The remaining notes are on the crystal's structure and ground state.", "Learned potentials relaxed some other structures of this formula and put them higher, and DFT didn't calculate them, so one may still be lower."]}, "run_times": {"this_property": ["Our DFT code, r²SCAN+U single point with Bader charges (30 atoms, 192 k-points, spin-polarised): 27 s on 16 vCPUs (AMD EPYC)."]}}